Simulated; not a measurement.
{"formula": "BaAu2P4", "space_group": "Fddd", "property": "electronic permittivity and Born charges", "method": {"name": "HSE06 perturbation theory, with the ions held, on the structure from r²SCAN", "program": "dft", "known_error": "In our tests of HSE06 on 19 crystals without moments, the electronic permittivity was typically 2% from the measured one, and at worst 35% too low."}, "notes": ["Those differ slightly, which adds to the error of any difference between the runs, and can by itself fail a check.", "The structure's stability wasn't tested in HSE06.", "The values leave out spin–orbit coupling."], "caution": "Some of these results are doubtful; see the notes after them.", "values": {"electronic_permittivity": null, "refractive_index": null, "principal_refractive_indices": null, "birefringence": null, "reflectance_below_the_gap": null, "electronic_polarisability_Å3_per_formula_unit": null, "electronic_permittivity_tensor": null, "born_charges_e": null}, "structure": {"origin_choice": 2, "cell": {"a": 6.456, "b": 9.061, "c": 22.313}, "sites": [["Ba", "8a", 0.125, 0.125, 0.125], ["Au", "16g", 0.125, 0.125, 0.2892], ["P", "32h", 0.0638, 0.0116, 0.546]], "relaxed_in": "r²SCAN", "starting_structure": "a measured one from the Crystallography Open Database"}, "ground_state": {"method": "r²SCAN", "program": "dft", "energy_above_hull_meV_per_atom": 0, "magnetic_order": "none"}, "notes_on_the_results": {"notes": ["The numbers that follow are only as calculated, and are too unsure to count as results. The response to a field didn't converge with the k-points of our usual mesh, and no finer one was run.", "Electronic permittivity ε∞, with the ions held: 10.20 along a, 11.05 along b and 7.26 along c, with a mean of 9.50. Well below the gap and above the vibrations, the mean gives a refractive index of 3.083, and the birefringence is 0.630.", "Born charges in e, as means over directions: Ba +3.35, Au −0.20 (principal values −0.84, −0.76 and +0.99), P −0.74 (principal values −1.43, −0.42 and −0.35).", "Where the gap without exact exchange is narrow or closed, as it is here, HSE06's electronic permittivity can be far off.", "The remaining notes are on the crystal's structure and ground state.", "In r²SCAN, a gap as narrow as this crystal's is often half the real one, or less."]}, "run_times": {"this_property": ["HSE06 single point (14 atoms, 24 k-points): 21 s on 16 vCPUs (AMD EPYC).", "HSE06 DFPT permittivity and Born charges with their ground state (14 atoms, 24 k-points): 15 min on 32 vCPUs (AMD EPYC).", "r²SCAN DFPT permittivity and Born charges with their ground state (14 atoms, 24 k-points): 66 s on 16 vCPUs (AMD EPYC).", "r²SCAN DFPT permittivity and Born charges with their ground state (14 atoms, 96 k-points, 280-point k-mesh for the density and further k-points of its own for the field's response): 66 s on 16 vCPUs (AMD EPYC).", "Together these used 8.6 vCPU-hours."]}}